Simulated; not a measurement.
{"property": "capture of carriers at a defect's level", "host": "β-Ga₂O₃", "formula": "Ga2O3", "space_group": "C2/m", "defect": "Zn on a site of Ga next to Zn on a site of Ga", "symbol": "Zn_Ga–Zn_Ga", "level": "(+1/0)", "lies_on": "site 1 of Ga's 2 kinds (4 O at a mean 1.84 Å in the crystal) and site 1 of Ga's 2 kinds (4 O at a mean 1.84 Å in the crystal)", "series": ["Capture at the levels of Zn_Ga–Zn_Ga in β-Ga₂O₃", "Capture at the (+1/0) level of Zn_Ga in β-Ga₂O₃, alone and with a neighbouring defect"], "method": "Every value is calculated by DFT, and not measured, in our plane-wave PAW DFT code. Each is under its method's name: the screened hybrid HSE06; DD-r²SCAN, which is r²SCAN with a share of 1/ε∞ = 0.265 of unscreened exact exchange; the middle-range hybrid HISS; or plain r²SCAN, whose gap is too narrow. The cell has 170 sites, on r²SCAN's lattice, with one mean-value k-point and smooth cutoffs centred on 510 eV (HSE06 and HISS) and 540 eV (DD-r²SCAN and r²SCAN). Each charge's start came from a search of many sites, shapes and spins in r²SCAN and HSE06, on an earlier build. HSE06 relaxed those starts. To find two states that a downhill path joins, one charge's structure is then given the other charge and relaxed. Each method relaxed both states at those spins, and followed each along the line through the minima, with closed shells kept unpolarised. Lower electronic states were searched for at both minima's structures, and not at the other points. The points take a looser SCF tolerance than the default, which moved a test's energy by under 0.2 meV. Where the carrier leaves its orbital on the defect, the difference of the two curves is extended as a straight line. Levels have Kumagai and Oba's correction (Phys. Rev. B 89, 195205), and count from that method's own band edges. The ions beyond the cell are added, as a second vibration that a point charge displaces, to the relaxation energies, Huang–Rhys factors, light, barriers and cross-sections. Cross-sections follow Alkauskas, Yan and Van de Walle (Phys. Rev. B 90, 075202), on each method's anharmonic curves. All take HSE06's electron–phonon coupling with the bands within 26 meV of the edge, uncorrected for the cell's charge, and a point charge's Sommerfeld factor at HSE06's harmonic mean mass. That analysis is by our own code. There is no spin–orbit coupling, dispersion term, vibrational entropy or narrowing of the gap by vibrations.", "lab_check": {"result": "This kind missed most of the marks that were set before it was compared with measurements. Only its levels passed. The figures are HSE06's, mostly for Si, Ge and GaN, and no gate oxide or silicon nitride was checked.", "levels": "Passed in HSE06 and DD-r²SCAN, and missed in the other two. 55 of 57 were found, and missed by 0.13 eV on average (10% of the gap), and by up to 0.67. DD-r²SCAN's missed by 0.13, HISS's by 0.18 and r²SCAN's by 0.28. Differences within a host missed by 0.14 eV, which is 90% of their mean size, though those over 0.2 eV had the right sign in 93% of pairs. The only three in oxides (Ga₂O₃ and ZnO) were all about 0.4 eV too shallow (34 to 71% of their depth). HSE06's gaps of GaN and AlN are 8% too narrow, and the other hybrids' 5 to 16% too wide. Oxides' gaps may be further off.", "relaxation_energies": "Missed. 20 were too large by 0.17 eV on average (53% of the measured mean), as an offset and not a factor, and the other hybrids' were larger still. In GaN about 0.07 eV of that comes from how the measured ones are defined. Changes within a host were good to 28%, and those over 0.1 eV had the right sign in 96% of pairs. Ten phonon energies were 37% too low, largely as they leave out the ions beyond the cell.", "light": "Missed. All 16 energies were too low, by 0.45 eV on average (17%; DD-r²SCAN's missed by 12% and HISS's by 11%) and by up to 1.3 in ZnO, though changes over 0.2 eV within a host all had the right sign. Ten widths in GaN were within 11% on average, but their order was unreliable.", "cross_sections": "Missed badly. 30 of 44 got a value. The 16 that release under three times their relaxation energy were off by a median factor of 10, and by up to 10⁵. The other 14 were off by a median factor of about 6,000, and by up to 10¹⁰ or more, nearly all too low, as were all 7 at attractive centres.", "barriers": "Missed. The cross-sections' own had a value for only 11, which missed by 0.02 eV on average, or as much as their size. Of the 16 classical barriers on the curves, 8 were under 0.1 eV, and the rest were 0.12 to 2.3 eV. So a high barrier or a small cross-section here doesn't show that the real capture is slow."}, "known_error": "A random sample, of 69 levels of 25 defects, was repeated in HSE06 in a cell about twice as large, at one k-point. In gaps over 2 eV the levels moved by 0.3% of the gap on average, the relaxation energies by 1.5% of their mean and the barriers by 5% of theirs. In narrower gaps those were 1.3%, 7% and 27%, the last mostly in a few cases. Cross-sections typically moved under twofold, but at worst by over 10⁵ (in Ge). By the later, fuller set of those repeats, about one in nine distances between the minima, and one in seven Huang–Rhys factors, moved by 10% or more. Searching 26 crossings in all coordinates changed their barriers by about 20% of their mean, and lowered 5 by over 0.1 eV. In a small cell, VASP's HSE06 repeated 172 sums of the two relaxation energies to 0.3% of their mean in the wider gaps, and to 0.5% in the narrower. In one more it ended in another electronic state, and was 55% higher. A barrier that rests on an extended curve is rough. Searching 61 defects again, with three times the random moves, found a lower state at 7 of their 183 stable charges (4%).", "definitions": "Q is the mass-weighted distance along the straight line from the higher charge's minimum (x = 0) to the lower's (x = 1). A charge's relaxation energy is its energy at the other's structure above its own minimum. Its phonon energy is from the cell's curvature along Q about that minimum, and its Huang–Rhys factor counts the phonons in its relaxation. A barrier on the curves is the least classical energy at which the two states meet, with the carrier at its band's edge. Tunnelling or a crossing off the line can make a real activation energy far lower, and a repulsive centre's field adds to it. Marcus's is (released − λ)²/4λ, for the mean relaxation energy λ, where the two are within twofold. A capture is inverted if it releases more than the final charge's relaxation energy. Light's energies are vertical ones, between the level and that band's edge. They're given where they lie in the gap and both charges keep the carrier on the defect, and don't show that it glows. A width is at half height, for a Gaussian. It takes one vibration along the line for all those in the cell, and so is narrower than they would give wherever soft and stiff ones both take part. A cross-section is for direct capture by many phonons alone, into one final structure, and is the coefficient over √(3kT/m), with the density-of-states mass. It leaves out capture through excited or hydrogen-like states, other vibrations, Auger capture and light, so a real one can be far larger. The carrier is taken to be in its band, though many oxides trap holes by themselves. A host's atom between the sites, with an empty site beside it, has sometimes just swung aside by about 1 Å, with its bonds whole. A small v is a vacancy.", "notes_with_values_in_HSE06_unless_they_name_another_method": ["In this host HSE06 traps a hole with no defect, about 0.24 eV from its band's edge. So a defect binds one only by as much as its level is deeper than that.", "Some of these results are doubtful; see the notes after them."], "band_gap_eV": {"HSE06": 4.21, "DD-r²SCAN": 5.54, "HISS": 5.39, "r²SCAN": 3.02}, "level_above_valence_band_eV": {"HSE06": 1.0, "DD-r²SCAN": 1.66, "HISS": 1.43, "r²SCAN": 0.34}, "distance_between_the_minima_u½Å": {"HSE06": 2.42, "DD-r²SCAN": 2.44, "HISS": 2.5, "r²SCAN": 2.08}, "longest_move_of_an_atom_Å": {"HSE06": 0.28, "DD-r²SCAN": 0.28, "HISS": 0.29, "r²SCAN": 0.23}, "part_of_each_relaxation_energy_from_ions_beyond_the_cell_eV": 0.3, "states": [{"charge": 1, "net_spin_μB": 1, "structure_in_HSE06": "One Zn lies on a 4-fold site of Ga, with 4 O at 1.85 to 2.15 Å. One Zn lies on a 4-fold site of Ga, with 4 O at 1.85 to 2.15 Å. Those two atoms are 3.71 Å apart. Of the host's other atoms, these have drawn together: O–O from 2.81 to 1.46 Å.", "relaxation_is_a_rough_one_from_an_extended_curve_in": "r²SCAN", "relaxation_energy_eV": {"HSE06": 1.06, "DD-r²SCAN": 1.21, "HISS": 1.29, "r²SCAN": 0.83}, "phonon_energy_meV": {"HSE06": 40, "DD-r²SCAN": 42, "HISS": 43, "r²SCAN": 33}, "Huang_Rhys_factor": {"HSE06": 23.0, "DD-r²SCAN": 26.0, "HISS": 27.0, "r²SCAN": 20.0}}, {"charge": 0, "net_spin_μB": 0, "structure_in_HSE06": "One Zn lies on a 4-fold site of Ga, with 4 O at 1.88 to 2.17 Å. One Zn lies on a 4-fold site of Ga, with 4 O at 1.88 to 2.17 Å. Those two atoms are 3.66 Å apart. Of the host's other atoms, these have drawn together: O–O from 2.81 to 1.46 Å.", "relaxation_energy_eV": {"HSE06": 1.53, "DD-r²SCAN": 1.64, "HISS": 1.76, "r²SCAN": 1.16}, "phonon_energy_meV": {"HSE06": 39, "DD-r²SCAN": 40, "HISS": 40, "r²SCAN": 38}, "Huang_Rhys_factor": {"HSE06": 36.0, "DD-r²SCAN": 37.0, "HISS": 40.0, "r²SCAN": 26.0}}], "electron_capture": {"reaction": "Zn_Ga–Zn_Ga(+1) + e⁻ → Zn_Ga–Zn_Ga(0)", "centre": "attractive", "energy_released_eV": {"HSE06": 3.21, "DD-r²SCAN": 3.88, "HISS": 3.96, "r²SCAN": 2.68}, "Marcus's_barrier_eV": {"HSE06": 0.7, "DD-r²SCAN": 1.06, "HISS": 0.98, "r²SCAN": 0.72}, "emitted_light_eV": {"HSE06": 1.68, "DD-r²SCAN": 2.24, "HISS": 2.21, "r²SCAN": 1.52}, "its_width_at_0_K_eV": {"HSE06": 0.71, "DD-r²SCAN": 0.74, "HISS": 0.77, "r²SCAN": 0.63}, "absorbed_light_that_frees_the_carrier_eV": {"DD-r²SCAN": 5.09, "HISS": 5.25}, "doubts_on_the_cross_section": "The coupling along the line is very weak, as it is where symmetry forbids it, so other vibrations, or a band just past the edge, may carry the capture. An attractive centre often captures much faster through its hydrogen-like states.", "direct_multiphonon_cross_section_at_300_K_cm²": {"HSE06": 1.5e-21, "DD-r²SCAN": 1.1e-23, "HISS": 3.7e-23, "r²SCAN": 1.5e-21}, "its_range_among_the_hybrids_in_decades": 2.1, "in_HSE06": {"coupling_eV_per_u½Å": 0.0004, "coupling_taken_at": "Zn_Ga–Zn_Ga(0)", "Sommerfeld_factor_at_300_K": 7.7, "coefficient_at_300_K_cm³_per_s": 3.4e-14, "cross_section_cm²": {"150 K": 4.8e-22, "450 K": 5.1e-21}, "its_activation_energy_near_300_K_eV": 0.07}}, "hole_capture": {"reaction": "Zn_Ga–Zn_Ga(0) + h⁺ → Zn_Ga–Zn_Ga(+1)", "centre": "neutral", "energy_released_eV": {"HSE06": 1.0, "DD-r²SCAN": 1.66, "HISS": 1.43, "r²SCAN": 0.34}, "barrier_rests_on_an_extended_curve_in": "r²SCAN", "barrier_on_the_curves_eV": {"HSE06": 0.0, "DD-r²SCAN": 0.07, "HISS": 0.01, "r²SCAN": 0.07}, "Marcus's_barrier_eV": {"HSE06": 0.02, "DD-r²SCAN": 0.01, "HISS": 0.0, "r²SCAN": 0.11}, "emitted_light_eV": {"DD-r²SCAN": 0.45, "HISS": 0.14}, "absorbed_light_that_frees_the_carrier_eV": {"HSE06": 2.53, "DD-r²SCAN": 3.3, "HISS": 3.18, "r²SCAN": 1.5}, "direct_multiphonon_cross_section_at_300_K_cm²": {"HSE06": 6.6e-15, "DD-r²SCAN": 1.5e-15, "HISS": 6.3e-15, "r²SCAN": 3.2e-16}, "its_range_among_the_hybrids_in_decades": 0.6, "in_HSE06": {"coupling_eV_per_u½Å": 0.015, "coupling_taken_at": "Zn_Ga–Zn_Ga(+1)", "Sommerfeld_factor_at_300_K": 1.0, "coefficient_at_300_K_cm³_per_s": 4e-08, "cross_section_cm²": {"150 K": 1e-14, "450 K": 4.7e-15}, "its_activation_energy_near_300_K_eV": -0.02}}, "agreement_between_methods": {"the_level_lies": {"in the gap's lower half": "HSE06, DD-r²SCAN, HISS and r²SCAN"}, "the_lower_barrier_on_the_curves_is": {"the hole's": "HSE06, DD-r²SCAN, HISS and r²SCAN"}, "the_electron's_capture_is": {"inverted": "HSE06, DD-r²SCAN, HISS and r²SCAN"}, "the_hole's_capture_is": {"not inverted": "HSE06 and r²SCAN", "inverted": "DD-r²SCAN and HISS"}, "range_of_λ_among_the_hybrids_as_percent_of_its_mean": 16}, "atoms_in_HSE06": {"orbital_that_takes_the_carrier": "By Löwdin's projections at x = 0.5 and one k-point, which can make like atoms differ, it has 41% on O6 (mostly p) and 41% on O5 (mostly p), and 1% on the half of the atoms that is furthest from the defect.", "bonds_and_near_distances_that_change_most_Å_from_+1_to_0": ["O5–O6 2.24 → 2.80", "O6–Ga4 1.999 → 1.881", "Ga3–O5 1.994 → 1.879", "Ga1–O6 1.878 → 1.808", "Ga2–O5 1.877 → 1.808", "O6–Zn2 1.967 → 1.900", "O5–Zn1 1.966 → 1.900"], "columns": "atom | place at x = 0, in Å from the defect's middle | move to x = 1, in Å | moments at x = 0 and 1, in μB | Bader charges likewise", "nearest_atoms": ["Zn1 | 0.84 0.00 1.65 | -0.04 -0.04 -0.01 | 0.01 0.00 | 1.35 1.34", "Zn2 | -0.84 0.00 -1.65 | 0.04 -0.04 0.00 | 0.01 0.00 | 1.35 1.34", "O1 | 1.11 0.06 3.48 | 0.03 0.01 0.00 | 0.01 0.00 | -1.32 -1.33", "O2 | -1.12 0.05 -3.48 | -0.03 0.01 -0.01 | 0.01 0.00 | -1.32 -1.32", "O3 | 2.18 0.06 0.30 | -0.02 0.01 -0.01 | 0.00 0.00 | -1.32 -1.33", "O4 | -2.17 0.07 -0.30 | 0.02 0.01 0.00 | 0.00 0.00 | -1.32 -1.33", "O5 | -0.26 -1.52 1.09 | -0.08 0.00 0.27 | 0.45 0.00 | -1.03 -1.33", "O6 | 0.27 -1.52 -1.09 | 0.08 0.01 -0.26 | 0.46 0.00 | -1.03 -1.33", "O7 | -0.16 1.66 0.71 | 0.00 0.01 0.00 | 0.00 0.00 | -0.71 -0.71", "O8 | 0.16 1.66 -0.71 | 0.00 0.01 0.00 | 0.00 0.00 | -0.71 -0.71", "Ga1 | -0.71 -3.03 -1.63 | 0.05 0.04 -0.02 | 0.01 0.00 | 1.97 1.97", "Ga2 | 0.72 -3.03 1.63 | -0.05 0.04 0.02 | 0.01 0.00 | 1.97 1.97", "O9 | 2.41 0.06 -2.20 | 0.09 0.02 -0.02 | 0.01 0.00 | -1.34 -1.34", "Ga3 | -2.25 -1.46 1.01 | 0.06 -0.01 0.04 | 0.00 0.00 | 2.05 2.05", "Ga4 | 2.27 -1.47 -1.00 | -0.06 0.00 -0.04 | 0.00 0.00 | 2.05 2.05"]}, "curves_in_HSE06": {"columns": "x | Q in u½Å | the cell's energy in eV above its own minimum, of Zn_Ga–Zn_Ga(+1) | of Zn_Ga–Zn_Ga(0). Brackets mark a point that the curve leaves out, as one charge's electrons are changing their state there or before it, and a dash one that wasn't obtained.", "points": ["-1.18 | -2.85 | 2.629 | –", "-0.93 | -2.25 | 1.454 | (5.447)", "-0.67 | -1.61 | 0.650 | 4.005", "-0.38 | -0.93 | 0.187 | 2.588", "0.00 | 0.00 | 0.000 | 1.234", "0.25 | 0.60 | 0.062 | 0.659", "0.50 | 1.21 | 0.229 | 0.280", "0.75 | 1.81 | 0.473 | 0.067", "1.00 | 2.42 | 0.768 | 0.000", "1.36 | 3.28 | (1.175) | 0.126", "1.79 | 4.32 | – | 0.580", "2.25 | 5.43 | – | 1.382", "2.75 | 6.63 | – | 2.587"]}, "host_crystal": {"primitive_cell_Å": ["0.0000 3.0398 0.0000", "-1.3888 0.0000 5.6410", "6.1283 -1.5199 0.0022"], "supercell_matrix": [[-2, -2, -1], [-4, 1, 0], [1, -1, -2]], "nearest_image_Å": 12.6, "means_over_directions_in_r²SCAN": {"optical_permittivity": 3.78, "static_permittivity": 11.0, "mean_longitudinal_optical_phonon_meV": 80}, "masses_of_one_band_and_valley_in_HSE06": {"electron": {"density_of_states": 0.27, "harmonic_mean": 0.27}, "hole": {"density_of_states": 3.7, "harmonic_mean": 3.6}}}, "notes_on_the_results": {"notes_with_values_in_HSE06_unless_they_name_another_method": ["In r²SCAN the search's lowest Zn_Ga–Zn_Ga(0) had a net spin of 2 μB, but that method's values here are at HSE06's spin."]}, "run_times": ["HSE06 relaxation and search for lower electronic states in our DFT code, 3 runs (170 atoms): 28 to 33 s each on one H100.", "HSE06 in our DFT code: both charges' relaxations, the points of both curves, and the searches for lower electronic states (170 atoms): 204 s on one H100.", "HSE06 relaxation of the perfect supercell, and band edges in the primitive cell, in our DFT code (170 atoms): 19 s on one H200.", "HSE06 electron–phonon couplings with the band edges in our DFT code (170 atoms): 162 s on one H100.", "DD-r²SCAN in our DFT code: both charges' relaxations, the points of both curves, and the searches for lower electronic states (170 atoms): 258 s on one H100.", "DD-r²SCAN relaxation of the perfect supercell, and band edges in the primitive cell, in our DFT code (170 atoms): 17 s on one H200.", "HISS in our DFT code: both charges' relaxations, the points of both curves, and the searches for lower electronic states (170 atoms): 268 s on one H100.", "HISS relaxation of the perfect supercell, and band edges in the primitive cell, in our DFT code (170 atoms): 51 s on one H200.", "r²SCAN in our DFT code: both charges' relaxations, the points of both curves, and the searches for lower electronic states (170 atoms): 778 s on 32 vCPUs (Intel Xeon 6975P-C).", "r²SCAN relaxation of the perfect supercell, and band edges in the primitive cell, in our DFT code (170 atoms): 20 s on 32 vCPUs (AMD EPYC)."]}